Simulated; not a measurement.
{"formula": "Tl2Zn(SO4)2·6H2O", "space_group": "P2_1/c", "property": "band gap", "method": {"name": "HSE06, without phonons or spin–orbit coupling, but for the values that name the coupling", "program": "dft", "known_error": "In our tests on 56 compounds of Tl, Pb or Bi, HSE06 without spin–orbit coupling missed the measured gap by 0.5 eV on average, and was usually too wide."}, "notes": ["The change that spin–orbit coupling makes to the gap is from HSE06 made self-consistent with it.", "HSE06's band edges weren't searched for again with the coupling, so its gap with that may really be narrower.", "In our tests on 16 gaps under 4 eV, HSE06 with the coupling was 0.2 eV narrower than measured on average, and it can be 1 eV narrower in an ionic crystal.", "Coordinates of k are in the reciprocal axes of the conventional cell."], "caution": "The crystal's structure or ground state is in some doubt; see the notes after the results.", "values": {"band_gap_eV": 6.07, "gap_type": "direct", "valence_top_at": "zone-boundary point k = (0.5, 0, 0)", "conduction_bottom_at": "zone-boundary point k = (0.5, 0, 0)", "least_direct_gap_eV": 6.07, "band_gap_with_spin_orbit_eV": 5.79, "least_direct_gap_with_spin_orbit_eV": 5.79}, "structure": {"cell": {"a": 6.227, "b": 12.331, "c": 9.133, "beta": 105.96}, "sites": [["Tl", "4e", 0.3492, 0.1498, 0.6334], ["Zn", "2a", 0, 0, 0], ["H", "4e", 0.0048, 0.6886, 0.6472], ["H", "4e", 0.0711, 0.5982, 0.7729], ["H", "4e", 0.0917, 0.1253, 0.2483], ["H", "4e", 0.3209, 0.0925, 0.216], ["H", "4e", 0.3219, 0.6441, 0.5254], ["H", "4e", 0.3392, 0.5585, 0.4036], ["S", "4e", 0.2661, 0.6345, 0.0929], ["O", "4e", 0.0274, 0.1136, 0.8295], ["O", "4e", 0.0526, 0.6734, 0.1179], ["O", "4e", 0.1646, 0.1122, 0.1677], ["O", "4e", 0.2226, 0.5673, 0.9539], ["O", "4e", 0.3002, 0.5666, 0.4999], ["O", "4e", 0.3889, 0.5671, 0.225], ["O", "4e", 0.4077, 0.7289, 0.0805]], "relaxed_in": "r²SCAN", "starting_structure": "a calculated one from the Materials Project"}, "ground_state": {"method": "r²SCAN", "program": "dft", "energy_above_hull_meV_per_atom": 0, "band_gap_eV": 5.13, "band_gap_with_spin_orbit_eV": 4.84, "magnetic_order": "none"}, "notes_on_the_results": {"notes": ["The remaining notes are on the crystal's structure and ground state.", "The ground state's band edges weren't searched for again with spin–orbit coupling, so its gap with that may be too wide."]}, "run_times": {"this_property": ["HSE06 single point with band energies (62 atoms, 12 k-points, bands at 8 k-points): 45 s on 32 vCPUs (AMD EPYC).", "HSE06 single point with band energies (62 atoms, 6 k-points, bands at 2 k-points): 24 s on 16 vCPUs (AMD EPYC).", "HSE06+SOC single point with band energies (62 atoms, 6 k-points, bands at 2 k-points): 1.7 min on 32 vCPUs (AMD EPYC).", "Together these used 85 vCPU-minutes."]}}